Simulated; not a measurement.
{"subject": "Diffusion of one Cu adatom at a close-packed step of Rh(100)", "series": ["Adatoms at a close-packed step of Rh(100), in which the adatom changes", "Cu adatoms at a close-packed step of metals' fcc (100) faces, in which the substrate's metal changes"], "substrate": "The cell has Rh₈₀ and one adatom, in 10.69 × 12.25 Å at 84°, and is 23.4 Å high. It was cut from the fcc crystal (a = 3.780 Å in PBEsol), with close-packed rows along x, and its lowest 40 atoms are held. The slab is the vicinal (9 1 1) face, whose straight steps have no kinks and lie only four or five rows apart. The clean slab was relaxed in each semilocal method, also from one random shake, which found nothing lower by over 0.02 eV. No other reconstruction was tried, whatever the real face does.", "method": {"PBEsol": "Plane-wave PAW in the DFT code, with a cutoff of 420 eV (the middle of a smooth one), 3 × 3 k-points centred on Γ, Gaussian smearing of 0.15 eV extrapolated to zero, and a dipole correction. Sites and saddles were run without spin, unless a test of each found a lower magnetic state. Each site and saddle is converged to 0.03 eV/Å on DFT's own forces, and each saddle's DFT curvature along its path is negative or nearly zero, unless a doubt says otherwise. Forces had an SCF tolerance of 1e-6 eV an atom, which is looser than the default. Each energy had the default, and the program's search for lower electronic states. In a magnetic slab that search keeps the order of the slab's moments.", "r²SCAN+rVV10": "Converged in the same way at its own lattice constant (+0.2%), with a cutoff of 450 eV. Its points began at PBEsol's, and it had no search of its own for other sites or paths.", "RPBE": "Converged in the same way at its own lattice constant (+1.9%), with a cutoff of 420 eV. PBEsol's points didn't give its barriers, so it had a search of its own, from those paths.", "search": "The learned potential PET-MAD-S v1.6.0 and then PET-OMAD-S v1.0.0, corrected to this case's 30 PBEsol points, proposed the structures. From 23 unlike places it found 4 sites and traced 6 paths between sites, and 1 exchange with one surface atom, of which DFT followed the lowest if it came within about 0.6 eV of the hops. Every energy here is DFT's, but which sites a saddle joins, and the stability of each point in other directions, rest on that corrected potential.", "left_out": "The energies have no zero-point or thermal part, and no spin–orbit coupling. The cell is neutral, and the surface has no defects but those named."}, "known_errors": ["Against 5 measured barriers along steps, r²SCAN+rVV10's median error is 35% (0.27 eV), and against 10 measured Ehrlich–Schwoebel barriers it is 0.15 eV (120% of their mean size), with 0.68 eV the worst. PBEsol's are 39% and 136%, and RPBE's 30% and 98%. Always guessing the median measured value would err by 18% and 0.05 eV (44%), so both miss our marks. It was noticed afterwards that one measured descent probably counts from a trap at the step's brink. Counted so, r²SCAN+rVV10's median error falls to 0.10 eV (85%), which still misses. Real steps have kinks, at which descent can be easier. On flat faces, mostly of metals, r²SCAN+rVV10's barriers have a median error of 26% against 87 measurements, which misses our mark of 20%.", "Against 26 measured adsorption energies of metal atoms, nearly all on metals, r²SCAN+rVV10's median error is 26% (0.53 eV; always guessing the measured median gives 15%), and it binds too strongly in 21. That misses our mark of 10%.", "A harder search from other starts, begun on another potential, was made for 7 random cases of this sort (1 slower one had not ended, and may do worse). It changed none of 27 barriers by over 0.03 eV, and 1 more had a value in only one of the searches. Rearranged structures are only met by chance, and it met one over 0.1 eV below the usual search's lowest in none of those cases.", "In 4 random cases at steps, one more layer with a finer k-mesh and more vacuum changed barriers by a mean of 0.02 eV (4% of their mean size) and at most 0.05 eV, and adsorption energies by a mean of 0.01 eV (1% or less of their mean size) and at most 0.01 eV. It changed one case's Ehrlich–Schwoebel barriers by more, from +0.09 to -0.06 eV by a hop, and from -0.07 to -0.16 by exchange. Wider terraces weren't tried. "], "meanings": "An adsorption energy is from the clean slab and the free atom, and is negative where the atom binds. The terrace's hop runs along the step, between the first and second rows behind the edge's own. A barrier for descending counts from the lowest site at the brink, or from the terrace's if the brink has none. An Ehrlich–Schwoebel barrier is the descent's saddle less that of the terrace's hop. In an exchange the adatom takes the place of an atom of the edge, and pushes it out to the step's foot. Exchange on the terrace and along the foot isn't covered, though on some (100) faces it is the terrace's easier move.", "doubts": ["Some of these results are doubtful; see the notes after them."], "energies_eV": {"barrier for hopping on the terrace": {"PBEsol": 0.696, "r²SCAN+rVV10": 0.675, "RPBE": 0.551}, "barrier for hopping along the step's foot": {"PBEsol": 0.533, "r²SCAN+rVV10": 0.527, "RPBE": 0.427}, "barrier for descending by a hop": {"PBEsol": 0.945, "r²SCAN+rVV10": 0.967, "RPBE": 0.733}, "Ehrlich–Schwoebel barrier, by a hop": {"PBEsol": 0.282, "r²SCAN+rVV10": 0.349, "RPBE": 0.21}, "barrier for descending by exchange": {"PBEsol": 1.456, "r²SCAN+rVV10": 1.325, "RPBE": 1.259}, "Ehrlich–Schwoebel barrier, by exchange": {"PBEsol": 0.793, "r²SCAN+rVV10": 0.707, "RPBE": 0.736}, "energy at the step's foot, from the terrace": {"PBEsol": -0.366, "r²SCAN+rVV10": -0.351, "RPBE": -0.268}, "adsorption energy at the step's foot": {"PBEsol": -4.287, "r²SCAN+rVV10": -4.322, "RPBE": -3.259}}, "agreement_between_methods": ["The barrier for hopping along the step's foot spans 0.106 eV among these 3 methods, or 21% of their mean size.", "The adsorption energy at the step's foot spans 1.063 eV among these 3 methods, or 27% of their mean size.", "Of descent by a hop and descent by exchange, descent by a hop is lower in PBEsol, r²SCAN+rVV10 and RPBE.", "They agree on the sign of each energy that more than one of them gives."], "rates_per_second": {"about": "At 25, 100, 250 and 400 °C, for crossing one copy of that saddle from the site that its barrier counts from, by transition-state theory with no tunnelling or recrossing. Every method takes PBEsol's prefactors, which treat the adatom alone, on a held slab, as a quantum harmonic oscillator. The prefactors haven't been checked against measurements, and an error of 0.1 eV in a barrier changes a rate 49-fold at 25 °C and 5.6-fold at 400 °C.", "hopping on the terrace": {"prefactor": "3.7e12, 3.7e12, 3.7e12, 3.6e12 (from vibrations of 3.8, 3.8 and 5.4 THz at the site, and 3.6 and 5.9 THz across the saddle)", "PBEsol": "6.3e0, 1.5e3, 7.2e5, 2.2e7", "r²SCAN+rVV10": "1.4e1, 2.8e3, 1.1e6, 3.2e7", "RPBE": "1.8e3, 1.3e5, 1.8e7, 2.7e8", "fastest_over_slowest": "2.8e2, 91, 25, 12"}, "hopping along the step's foot": {"prefactor": "5.0e12, 5.0e12, 5.0e12, 5.0e12 (from vibrations of 3.8, 4.1 and 5.5 THz at the site, and 2.8 and 6.1 THz across the saddle)", "PBEsol": "4.9e3, 3.2e5, 3.7e7, 5.1e8", "r²SCAN+rVV10": "6.2e3, 3.8e5, 4.2e7, 5.6e8", "RPBE": "3.1e5, 8.6e6, 3.8e8, 3.2e9", "fastest_over_slowest": "62, 27, 10, 6.2"}, "descending by a hop": {"prefactor": "3.9e12, 3.8e12, 3.8e12, 3.8e12 (from vibrations of 3.7, 3.8 and 5.4 THz at the site, and 3.4 and 5.8 THz across the saddle)", "PBEsol": "4.1e-4, 6.6e-1, 3.0e3, 3.2e5", "r²SCAN+rVV10": "1.7e-4, 3.3e-1, 1.9e3, 2.2e5", "RPBE": "1.6e0, 4.8e2, 3.3e5, 1.2e7", "fastest_over_slowest": "9.0e3, 1.4e3, 1.8e2, 56"}, "descending by exchange": {"prefactor": "3.7e12, 3.7e12, 3.7e12, 3.6e12 (assumed to be that for hopping on the terrace, so these rates may be tenfold off or more)", "PBEsol": "9.0e-13, 7.9e-8, 3.4e-2, 4.6e1", "r²SCAN+rVV10": "1.5e-10, 4.7e-6, 6.3e-1, 4.4e2", "RPBE": "1.9e-9, 3.6e-5, 2.7e0, 1.4e3", "fastest_over_slowest": "2.1e3, 4.6e2, 79, 30"}}, "sites_and_saddles_in_PBEsol": {"terrace site": {"nearest_neighbours_A": "4 Rh at 2.50", "distance_beyond_the_edge's_row_A": -3.94, "height_over_the_edge's_row_A": 1.68, "most_displaced_atom_of_the_slab": "Rh, by 0.03 Å", "adatom's_Bader_charge_e": 0.14, "adatom's_Hirshfeld_moment_muB": 0.0, "change_in_the_work_function_eV": -0.15, "atoms_around_the_adatom_A": "Cu 0.00 0.00 0.00; Rh 1.36 1.57 -1.40; Rh -1.36 1.57 -1.40; Rh 1.36 -1.10 -1.79; Rh -1.36 -1.10 -1.79; Rh 0.00 0.49 -3.39"}, "saddle on the terrace": {"energy_over_the_terrace_site_eV": 0.696, "nearest_neighbours_A": "2 Rh at 2.39", "distance_beyond_the_edge's_row_A": -3.95, "height_over_the_edge's_row_A": 1.99, "most_displaced_atom_of_the_slab": "Rh, by 0.05 Å", "adatom's_Bader_charge_e": 0.16, "adatom's_Hirshfeld_moment_muB": 0.0, "change_in_the_work_function_eV": -0.27, "adatom's_rough_share_of_the_motion_along_the_path": 0.99, "atoms_around_the_adatom_A": "Cu 0.00 0.00 0.00; Rh 0.00 -1.08 -2.13; Rh 0.00 1.65 -1.73; Rh -2.67 -1.03 -2.09; Rh 2.67 -1.03 -2.09; Rh -2.67 1.60 -1.70; Rh 2.67 1.60 -1.70; Rh -1.34 0.54 -3.70; Rh 1.34 0.54 -3.70"}, "site at the brink": {"energy_over_the_terrace_site_eV": 0.033, "nearest_neighbours_A": "2 Rh at 2.50, 1 Rh at 2.51, 1 Rh at 2.52", "distance_beyond_the_edge's_row_A": -1.29, "height_over_the_edge's_row_A": 1.66, "most_displaced_atom_of_the_slab": "Rh, by 0.03 Å", "adatom's_Bader_charge_e": 0.13, "adatom's_Hirshfeld_moment_muB": 0.0, "change_in_the_work_function_eV": -0.15, "atoms_around_the_adatom_A": "Cu 0.00 0.00 0.00; Rh -1.36 -1.09 -1.79; Rh 1.36 -1.09 -1.79; Rh -1.35 1.56 -1.44; Rh 1.36 1.56 -1.44; Rh 0.00 0.51 -3.39"}, "saddle of the descent by a hop": {"energy_over_the_terrace_site_eV": 0.978, "nearest_neighbours_A": "2 Rh at 2.40", "distance_beyond_the_edge's_row_A": 0.92, "height_over_the_edge's_row_A": 1.76, "most_displaced_atom_of_the_slab": "Rh, by 0.04 Å", "adatom's_Bader_charge_e": 0.13, "adatom's_Hirshfeld_moment_muB": 0.0, "change_in_the_work_function_eV": -0.27, "adatom's_rough_share_of_the_motion_along_the_path": 0.99, "atoms_around_the_adatom_A": "Cu 0.00 0.00 0.00; Rh -1.37 -0.62 -1.87; Rh 1.37 -0.62 -1.87; Rh 0.00 1.03 -3.32; Rh 1.34 -3.24 -2.24; Rh -1.34 -3.24 -2.24; Rh 0.00 -1.66 -3.84"}, "saddle of the descent by exchange": {"energy_over_the_terrace_site_eV": 1.489, "nearest_neighbours_A": "1 Rh at 2.35, 1 Rh at 2.37, 1 Rh at 2.41, 1 Rh at 2.74, 1 Rh at 2.80", "distance_beyond_the_edge's_row_A": -0.81, "height_over_the_edge's_row_A": 0.99, "most_displaced_atom_of_the_slab": "Rh, by 1.30 Å, with its neighbours 1 Cu at 2.37, 1 Rh at 2.43, 1 Rh at 2.50, 1 Rh at 2.72 Å", "adatom's_Bader_charge_e": 0.12, "adatom's_Hirshfeld_moment_muB": 0.0, "change_in_the_work_function_eV": -0.07, "adatom's_rough_share_of_the_motion_along_the_path": 0.54, "atoms_around_the_adatom_A": "Cu 0.00 0.00 0.00; Rh -0.85 -1.83 -1.21; Rh -0.92 2.15 -0.38; Rh 2.00 1.04 -0.83; Rh 1.87 -1.63 -1.17; Rh 0.54 -0.07 -2.75; Rh -2.09 -0.08 -2.79; Rh 0.58 2.60 -2.34; Rh -3.34 1.01 -0.84; Rh -3.45 -1.65 -1.22; Rh -2.13 2.61 -2.44"}, "site at the step's foot": {"energy_over_the_terrace_site_eV": -0.366, "nearest_neighbours_A": "2 Rh at 2.49, 2 Rh at 2.56, 1 Rh at 2.65", "distance_beyond_the_edge's_row_A": 2.67, "height_over_the_edge's_row_A": -0.1, "most_displaced_atom_of_the_slab": "Rh, by 0.05 Å", "adatom's_Bader_charge_e": 0.16, "adatom's_Hirshfeld_moment_muB": 0.0, "change_in_the_work_function_eV": -0.07, "atoms_around_the_adatom_A": "Cu 0.00 0.00 0.00; Rh -1.37 -1.02 -1.81; Rh 1.37 -1.02 -1.81; Rh -1.34 1.63 -1.45; Rh 1.35 1.63 -1.45; Rh 0.00 -2.63 -0.30; Rh 0.00 0.59 -3.47; Rh -2.68 -2.66 -0.31; Rh 2.68 -2.66 -0.31"}, "saddle along the step's foot": {"energy_over_the_terrace_site_eV": 0.168, "nearest_neighbours_A": "1 Rh at 2.36, 1 Rh at 2.61, 2 Rh at 2.71", "distance_beyond_the_edge's_row_A": 2.4, "height_over_the_edge's_row_A": 0.27, "most_displaced_atom_of_the_slab": "Rh, by 0.14 Å", "adatom's_Bader_charge_e": 0.17, "adatom's_Hirshfeld_moment_muB": 0.0, "change_in_the_work_function_eV": -0.11, "adatom's_rough_share_of_the_motion_along_the_path": 0.98, "atoms_around_the_adatom_A": "Cu 0.00 0.00 0.00; Rh 0.00 -0.71 -2.25; Rh 0.00 1.92 -1.77; Rh -1.32 -2.29 -0.62; Rh 1.32 -2.29 -0.62; Rh -2.68 -0.67 -2.11; Rh 2.68 -0.67 -2.11; Rh -2.67 1.94 -1.79; Rh 2.67 1.94 -1.79; Rh 1.34 0.91 -3.81; Rh -1.34 0.91 -3.81"}}, "clean_surface": {"work_function_eV": {"PBEsol": 5.1, "r²SCAN+rVV10": 5.05, "RPBE": 4.79}, "largest_Hirshfeld_moment_of_an_atom_muB": {"PBEsol": 0.0, "r²SCAN+rVV10": 0.63, "RPBE": 0.0}}, "free_atom": {"moment_muB": {"PBEsol": 1.0, "r²SCAN+rVV10": 1.0, "RPBE": 1.0}}, "notes_on_the_results": {"doubts": ["For the saddle of the descent by exchange, the program warned in r²SCAN+rVV10 that a lower magnetic order may exist.", "For the terrace site, saddle on the terrace, site at the brink, saddle of the descent by a hop, saddle of the descent by exchange, site at the step's foot, saddle along the step's foot and clean slab, the program warned in r²SCAN+rVV10 that it couldn't confirm the electronic state as the lowest.", "The clean slab is magnetic in r²SCAN+rVV10 (up to 0.63 μB on an atom), but not in PBEsol and RPBE. That magnetism may be an error of the functional, which its values then carry."]}, "run_times": ["r²SCAN+rVV10 relaxation of a bulk metal in the DFT code (1 atoms): 9 s on 8 vCPUs (AMD EPYC).", "r²SCAN+rVV10 relaxation of a clean slab (80 atoms): 2,379 s on 16 vCPUs (AMD EPYC).", "PBEsol relaxation of a bulk metal in the DFT code (1 atoms): 8 s on 8 vCPUs (AMD EPYC).", "PBEsol relaxation of a clean slab, 2 runs (80 atoms): 96 to 329 s each on 16 vCPUs (AMD EPYC).", "search for sites and paths on the learned potential PET-MAD-S v1.6.0 (81 atoms): 398 s on 8 vCPUs (AMD EPYC).", "PBEsol single points that steer the search in the DFT code, 4 runs (81 atoms): 98 to 727 s each on 16 vCPUs (AMD EPYC, Intel Xeon).", "search for sites and paths on the learned potential PET-OMAD-S v1.0.0, corrected to the DFT points so far, 7 runs (81 atoms): 144 to 415 s each on 8 vCPUs (AMD EPYC, Intel Xeon).", "PBEsol points that settle a minimum, and its search for lower states, in the DFT code, 3 runs (81 atoms): 409 to 875 s each on 16 vCPUs (AMD EPYC, AMD EPYC 9755).", "PBEsol points that settle a saddle, and its search for lower states, in the DFT code, 4 runs (81 atoms): 645 to 1,040 s each on 16 vCPUs (AMD EPYC, AMD EPYC 9755, Intel Xeon 6975P-C).", "PBEsol single point of a clean slab, with the search for lower states, in the DFT code (80 atoms): 294 s on 16 vCPUs (AMD EPYC).", "PBEsol states of a free atom in the DFT code (1 atoms): 11 s on 8 vCPUs (AMD EPYC).", "PBEsol single points for the adatom's vibrations in the DFT code, 6 runs (81 atoms): 298 to 812 s each on 16 vCPUs (AMD EPYC, AMD EPYC 9755, Intel Xeon, Intel Xeon 6975P-C).", "r²SCAN+rVV10 single point of a clean slab, with the search for lower states, in the DFT code (80 atoms): 3,438 s on 16 vCPUs (AMD EPYC).", "r²SCAN+rVV10 states of a free atom in the DFT code (1 atoms): 31 s on 8 vCPUs (AMD EPYC).", "r²SCAN+rVV10 points that settle a minimum, and its search for lower states, in the DFT code, 3 runs (81 atoms): 2,743 to 6,706 s each on 16 vCPUs (AMD EPYC, Intel Xeon).", "r²SCAN+rVV10 points that settle a saddle, and its search for lower states, in the DFT code, 4 runs (81 atoms): 3,668 to 7,825 s each on 16 vCPUs (AMD EPYC, AMD EPYC 9755, Intel Xeon).", "RPBE relaxation of a bulk metal in the DFT code (1 atoms): 8 s on 8 vCPUs (AMD EPYC).", "RPBE relaxation of a clean slab, 2 runs (80 atoms): 199 to 441 s each on 16 vCPUs (AMD EPYC).", "RPBE single point of a clean slab, with the search for lower states, in the DFT code (80 atoms): 369 s on 16 vCPUs (AMD EPYC).", "RPBE states of a free atom in the DFT code (1 atoms): 11 s on 8 vCPUs (AMD EPYC).", "RPBE points that settle a minimum, and its search for lower states, in the DFT code, 3 runs (81 atoms): 378 to 629 s each on 16 vCPUs (AMD EPYC, Intel Xeon 6975P-C).", "RPBE points that settle a saddle, and its search for lower states, in the DFT code, 6 runs (81 atoms): 373 to 1,264 s each on 16 vCPUs (AMD EPYC, Intel Xeon, Intel Xeon 6975P-C).", "RPBE single points that steer the search in the DFT code (81 atoms): 149 s on 16 vCPUs (AMD EPYC)."]}